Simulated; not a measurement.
{"formula": "LiNbO3", "space_group": "R3c", "property": "the elastic constants, and the bulk, shear and Young's moduli", "method": {"name": "small strains, starting from the crystal as relaxed in r²SCAN+D3", "program": "our DFT code", "run_in": "r²SCAN+D3", "as_run": ["Our DFT code strained the relaxed crystal, in r²SCAN+D3."], "in_general": "The cell is strained slightly along each independent direction, its atoms are relaxed, and the elastic constants are read from the stresses, in the ground state's own method and magnetic order. The moduli are Hill's means for a dense polycrystal at 0 K. They say how a perfect crystal gives at first, and nothing of when it yields or breaks. Our DFT code, VASP or ABINIT gives the forces and stresses, and our own scripts fit the constants to them. Outside our DFT code they also relax the atoms, and they correct VASP's stress for its cutoff."}, "notes": ["Our DFT code strained the relaxed crystal, in r²SCAN+D3."], "structure": {"cell": {"a": 5.111, "c": 13.831}, "sites": [["Li", "6a", 0, 0, 0], ["Nb", "6a", 0, 0, 0.2176], ["O", "18b", 0.0426, 0.3444, 0.2808]], "relaxed_in": "r²SCAN+D3", "starting_structure": "a measured one from the Crystallography Open Database"}, "values": {"bulk_modulus_in_GPa": 122, "shear_modulus_in_GPa": 71, "Young's_modulus_in_GPa": 178}, "notes_on_the_results": {"notes": ["Elastic constants in GPa (atoms relaxed under strains of about 1%, x along a and y in the plane of a and b): C₁₁ = 216, C₁₂ = 65.8, C₁₃ = 73.1, C₃₃ = 247, C₄₄ = 64.2, C₁₄ = 9.8.", "A polycrystal, by Hill's mean: bulk modulus 122 GPa, shear modulus 70.8 GPa, Young's modulus 178 GPa, Poisson's ratio 0.26."]}, "run_times": {"this_calculation": ["Our DFT code, r²SCAN+D3 relaxation in a fixed cell for the elastic constants, 4 runs (10 atoms, 6×6×6 k-mesh): from 25 s to 39 s (both of those: 9 steps) on 16 vCPUs (AMD EPYC), summing to 2.2 min.", "Our DFT code, r²SCAN+D3 relaxation in a fixed cell for the elastic constants (10 atoms, 6×6×6 k-mesh, 1 step): 16 s on 4 vCPUs (Intel Xeon).", "Together these used 37 vCPU-minutes."]}}